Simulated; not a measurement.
{"material": "amorphous SiO₂/largely crystalline HfO₂ with an oxide layer of 50% In and 50% Sc", "family": "dipole layers between amorphous silica and largely crystalline hafnia", "design": {"dopant": "In", "codopant": "Sc", "share": 50}, "added_cations_1e14_per_cm2": {"In": 3.63, "Sc": 3.63}, "method": "Learned potentials made this structure. NEP89 quenched the two films, and PET-MAD relaxed them, and then, with every mass set to 25 u, melted the middle of the stack at 5000 K, held it at 3200 K for 4.5 ps, cooled it to 1400 K in 9 ps and then to 100 K, and relaxed it. r²SCAN at 500 eV (PAW, Γ point, dipole correction) then relaxed it for up to 12 steps, towards 0.12 eV/Å. Atoms tagged 0 stayed where the potentials put them, and those tagged 2 moved as one body. The undoped stacks' and crystalline oxides' values were calculated beforehand in the DFT code, with the same PAW files. A threshold shift is the vacuum step of a blank, which is the same stack with a layer of HfO₂, less this stack's.", "check_against_measurements": "This method missed its check: for six elements, differences between mean shifts were 0.32 V off, where 0.25 was allowed and predicting no change gives 0.44. That supports a large change's direction, and not its size. The other quantities are unchecked. No measured shift was compared for In. Measured with Sc alone, in other stacks: −0.05 V for a whole film of its oxide, with fixed charge taken out (Adachi et al., ECS Transactions 11(4), 157, 2007).", "limits": "There is no silicon channel, gate metal or fixed charge, and the layer was put at the interface by hand. The potentials have no explicit long-range electrostatics. PET-MAD's energies favour large dipoles more than r²SCAN's do, so it probably exaggerates differences between layers. The slab's free faces can set its gap. The melt's height is fixed by an assumed volume for each oxide, which the added thickness mostly repeats.", "note": "This is one small glass. Its step scatters from glass to glass by 0.6 to 1.2 V, depending on the layer, so only the mean of many is a prediction. A state's shares are as the DFT code divides it among the atoms, and another division would give other shares.", "zero_of_the_shifts": "The blank only adds HfO₂ to HfO₂, which should shift nothing, yet its vacuum step lies 0.26 ± 0.05 V from that of the stack with no layer, for an unknown cause. So the zero of these shifts is unsure by about that much, and those from the blank were mostly more negative than the measured ones. This layer's mean shift is negative from the blank and positive from the stack with no layer, so the calculation doesn't show which way it moves a threshold.", "threshold_shift_of_all_cells_V": {"mean": -0.08, "standard_error": 0.066, "cells": 127, "mean_from_the_stack_with_no_layer": 0.192}, "r2SCAN": {"vacuum_step_hafnia_less_silica_eV": -1.103, "slab_gap_eV": 3.745, "highest_filled_state_shares": {"O": 0.94, "Si": 0.0, "Hf": 0.02, "In": 0.02, "Sc": 0.01}, "lowest_empty_state_shares": {"O": 0.51, "Si": 0.03, "Hf": 0.09, "In": 0.28, "Sc": 0.09}, "threshold_shift_V": 0.307, "largest_force_left_eV_per_angstrom": 0.076, "dopants": {"In": {"effective_coordination_number": 4.47, "oxygen_bond_angstrom": 2.108, "share_of_its_oxygens_on_Si": 0.47, "share_of_its_oxygens_on_Hf": 0.53}, "Sc": {"effective_coordination_number": 5.62, "oxygen_bond_angstrom": 2.133, "share_of_its_oxygens_on_Si": 0.36, "share_of_its_oxygens_on_Hf": 0.68}}, "Si_O_Si_bridges": 41, "oxygens_on_one_Si": 14, "O_O_bonds": 0}, "structure_from_the_learned_potentials": {"cell_angstrom": [10.5, 10.5, 29.0], "elements": "O Si O O Si O O O Si O O O Si Si O O Si O O Si Si Si O O O O O O O Si Si O O Si O Si Si O Si O O O O O O O Si O O Si O Si O Si O Si O O O Si O O O Si O O Si Si O O O O O O Hf O O Hf O Hf O Hf O O Hf O O O O O O Hf O O Hf Hf O O Hf O Hf O O O O O O Hf Hf Hf O Hf O Hf Hf O Hf O O O O Hf O O O Hf Hf O O Hf O O O Hf O O Hf O O O Hf O O O O O In Sc O O In O Sc In O In O Sc O Sc O O O O", "tags": "11101001111001111000000001101101110011010000100011111010011010010000101122212222121121212211212111112211211111222112112211221221122212111222122111111111111111111111", "positions_angstrom": [[9.235, 9.892, 13.249], [9.586, 8.584, 12.341], [5.888, 6.043, 9.298], [5.727, 4.44, 7.465], [5.998, 7.853, 11.288], [9.86, 3.636, 6.066], [4.069, 10.345, 7.804], [9.734, 3.96, 14.578], [0.436, 4.188, 11.349], [7.096, 3.974, 9.921], [5.793, 6.709, 12.417], [3.89, 1.062, 5.462], [5.192, 7.603, 6.25], [5.605, 1.98, 11.331], [0.759, 4.721, 9.848], [3.252, 5.724, 9.191], [1.66, 5.975, 9.374], [2.062, 2.992, 5.814], [9.553, 6.292, 6.224], [6.739, 4.906, 8.623], [4.602, 10.347, 6.259], [10.162, 10.208, 6.692], [0.714, 2.523, 8.002], [4.682, 3.587, 5.378], [3.867, 2.398, 7.72], [7.428, 4.219, 13.594], [1.64, 3.146, 11.656], [0.279, 1.008, 5.894], [8.87, 2.205, 9.252], [8.41, 8.553, 9.542], [3.622, 2.554, 6.101], [1.676, 7.01, 10.644], [4.924, 3.407, 11.591], [8.297, 3.184, 14.491], [6.201, 0.14, 6.426], [4.479, 6.776, 9.093], [1.39, 6.834, 12.24], [0.502, 1.274, 10.435], [4.22, 1.172, 8.746], [2.973, 1.346, 9.813], [7.399, 4.626, 5.49], [4.439, 8.884, 5.552], [8.222, 4.952, 7.937], [5.248, 6.187, 5.455], [5.454, 1.369, 9.79], [1.017, 6.368, 7.931], [5.783, 4.693, 5.873], [9.318, 7.638, 8.559], [2.569, 6.597, 13.315], [3.05, 5.911, 14.748], [8.746, 7.291, 12.764], [1.969, 1.633, 11.052], [0.468, 5.468, 12.364], [8.778, 4.847, 6.39], [7.288, 7.722, 10.322], [7.301, 9.563, 6.929], [8.658, 9.953, 6.15], [4.644, 5.686, 14.557], [2.438, 0.789, 12.307], [10.303, 7.266, 7.315], [7.292, 1.951, 11.443], [10.142, 0.188, 8.246], [4.367, 7.405, 7.62], [8.208, 2.962, 10.505], [7.586, 9.566, 8.532], [0.325, 8.695, 6.661], [10.347, 1.604, 9.013], [0.586, 2.57, 6.386], [9.415, 3.605, 11.381], [6.732, 8.081, 6.527], [9.331, 9.097, 10.781], [4.651, 7.883, 10.302], [8.73, 9.498, 21.608], [5.23, 6.775, 21.807], [1.731, 8.249, 23.193], [7.157, 8.662, 18.42], [3.472, 1.853, 23.617], [10.477, 0.412, 22.087], [5.224, 4.245, 21.611], [10.477, 5.661, 22.094], [7.389, 3.303, 18.845], [5.232, 8.248, 23.198], [1.696, 0.035, 14.773], [1.583, 5.509, 17.813], [6.978, 0.411, 22.094], [3.47, 5.232, 19.75], [6.976, 1.85, 23.622], [6.944, 0.141, 20.056], [10.48, 9.544, 23.56], [1.728, 6.774, 21.805], [3.969, 9.166, 14.465], [8.621, 2.317, 17.474], [1.727, 1.525, 21.801], [5.121, 0.178, 17.751], [8.724, 2.997, 23.198], [3.503, 6.539, 18.063], [3.414, 0.002, 19.962], [6.921, 5.561, 20.039], [8.695, 9.746, 19.422], [4.483, 2.63, 18.796], [1.725, 2.996, 23.194], [6.984, 9.544, 23.57], [7.345, 6.844, 15.235], [8.725, 6.284, 18.1], [3.48, 7.105, 23.617], [8.327, 0.328, 17.626], [9.947, 3.681, 18.177], [3.424, 1.593, 17.454], [0.703, 4.022, 16.276], [3.563, 0.482, 13.926], [10.477, 1.85, 23.618], [3.478, 5.661, 22.092], [8.729, 6.775, 21.806], [1.553, 9.65, 19.374], [0.152, 7.082, 17.61], [8.727, 1.528, 21.805], [8.721, 4.814, 19.463], [10.313, 5.864, 16.002], [3.482, 9.547, 23.568], [10.482, 7.102, 23.621], [10.443, 0.352, 19.894], [6.582, 9.835, 16.77], [5.236, 9.495, 21.612], [5.228, 1.524, 21.808], [8.516, 1.678, 13.929], [8.731, 8.248, 23.195], [6.977, 5.66, 22.095], [7.61, 3.024, 15.971], [0.065, 5.434, 20.025], [3.477, 0.411, 22.091], [6.968, 4.293, 23.572], [1.734, 9.496, 21.607], [10.263, 2.028, 16.2], [5.224, 2.999, 23.196], [4.507, 7.85, 19.136], [1.989, 2.988, 17.704], [5.204, 9.604, 19.534], [8.719, 4.247, 21.614], [6.982, 7.101, 23.622], [1.725, 4.246, 21.611], [5.437, 4.193, 19.396], [10.47, 4.293, 23.568], [3.473, 4.296, 23.569], [2.151, 0.001, 17.624], [2.934, 6.976, 16.006], [6.75, 9.951, 14.811], [5.548, 4.755, 12.964], [7.254, 0.209, 13.068], [6.26, 9.098, 12.298], [5.269, 5.445, 17.788], [10.257, 0.589, 14.665], [0.65, 8.209, 12.64], [2.16, 9.018, 16.053], [6.864, 6.721, 17.268], [5.547, 8.17, 16.424], [8.997, 6.001, 14.331], [0.285, 8.532, 16.269], [5.748, 7.97, 14.329], [10.186, 8.438, 19.141], [1.617, 4.229, 19.37], [3.897, 1.605, 15.546], [2.021, 7.991, 18.284], [5.28, 1.052, 12.647], [2.218, 4.565, 15.094]]}, "structure_after_r2SCAN": {"cell_angstrom": [10.5, 10.5, 29.0], "elements": "O Si O O Si O O O Si O O O Si Si O O Si O O Si Si Si O O O O O O O Si Si O O Si O Si Si O Si O O O O O O O Si O O Si O Si O Si O Si O O O Si O O O Si O O Si Si O O O O O O Hf O O Hf O Hf O Hf O O Hf O O O O O O Hf O O Hf Hf O O Hf O Hf O O O O O O Hf Hf Hf O Hf O Hf Hf O Hf O O O O Hf O O O Hf Hf O O Hf O O O Hf O O Hf O O O Hf O O O O O In Sc O O In O Sc In O In O Sc O Sc O O O O", "tags": "11101001111001111000000001101101110011010000100011111010011010010000101122212222121121212211212111112211211111222112112211221221122212111222122111111111111111111111", "positions_angstrom": [[9.144, 9.813, 13.264], [9.543, 8.582, 12.288], [5.874, 6.027, 9.306], [5.727, 4.44, 7.465], [5.983, 7.851, 11.219], [9.86, 3.636, 6.066], [4.069, 10.345, 7.804], [9.651, 3.952, 14.451], [0.447, 4.176, 11.338], [7.104, 3.982, 9.917], [5.75, 6.701, 12.334], [3.89, 1.062, 5.462], [5.192, 7.603, 6.25], [5.597, 1.999, 11.285], [0.79, 4.689, 9.835], [3.248, 5.732, 9.216], [1.652, 5.966, 9.359], [2.062, 2.992, 5.814], [9.553, 6.292, 6.224], [6.739, 4.906, 8.623], [4.602, 10.347, 6.259], [10.162, 10.208, 6.692], [0.714, 2.523, 8.002], [4.682, 3.587, 5.378], [3.867, 2.398, 7.72], [7.378, 4.188, 13.457], [1.647, 3.132, 11.664], [0.279, 1.008, 5.894], [8.864, 2.204, 9.227], [8.408, 8.56, 9.527], [3.622, 2.554, 6.101], [1.579, 7.057, 10.567], [4.897, 3.421, 11.494], [8.234, 3.144, 14.384], [6.201, 0.14, 6.426], [4.479, 6.776, 9.093], [1.336, 6.86, 12.16], [0.482, 1.288, 10.434], [4.22, 1.172, 8.746], [2.953, 1.382, 9.764], [7.399, 4.626, 5.49], [4.439, 8.884, 5.552], [8.222, 4.952, 7.937], [5.248, 6.187, 5.455], [5.463, 1.348, 9.764], [1.017, 6.368, 7.931], [5.783, 4.693, 5.873], [9.318, 7.638, 8.559], [2.595, 6.62, 13.133], [2.963, 5.931, 14.588], [8.717, 7.24, 12.532], [1.959, 1.639, 11.009], [0.452, 5.476, 12.319], [8.778, 4.847, 6.39], [7.278, 7.714, 10.27], [7.301, 9.563, 6.929], [8.658, 9.953, 6.15], [4.553, 5.666, 14.48], [2.443, 0.704, 12.174], [10.303, 7.266, 7.315], [7.286, 1.953, 11.402], [10.142, 0.188, 8.246], [4.367, 7.405, 7.62], [8.215, 2.964, 10.485], [7.586, 9.566, 8.532], [0.325, 8.695, 6.661], [10.347, 1.604, 9.013], [0.586, 2.57, 6.386], [9.426, 3.593, 11.361], [6.732, 8.081, 6.527], [9.296, 9.166, 10.753], [4.632, 7.914, 10.255], [8.483, 9.685, 21.322], [4.983, 6.962, 21.522], [1.484, 8.436, 22.908], [6.912, 8.748, 18.249], [3.225, 2.041, 23.331], [10.23, 0.6, 21.801], [4.976, 4.433, 21.325], [10.23, 5.849, 21.808], [7.202, 3.448, 18.649], [4.985, 8.436, 22.912], [1.641, 0.177, 14.652], [1.329, 5.675, 17.57], [6.731, 0.598, 21.809], [3.223, 5.371, 19.503], [6.729, 2.038, 23.336], [6.705, 0.32, 19.768], [10.233, 9.731, 23.275], [1.481, 6.962, 21.52], [3.846, 9.257, 14.398], [8.498, 2.38, 17.359], [1.48, 1.712, 21.516], [4.873, 0.262, 17.47], [8.477, 3.185, 22.912], [3.274, 6.659, 17.852], [3.172, 0.191, 19.683], [6.698, 5.762, 19.736], [8.443, 9.837, 19.176], [4.349, 2.733, 18.561], [1.478, 3.184, 22.909], [6.736, 9.732, 23.285], [7.184, 6.892, 15.01], [8.549, 6.423, 17.78], [3.233, 7.292, 23.331], [8.129, 0.377, 17.366], [9.787, 3.828, 17.996], [3.257, 1.747, 17.226], [0.551, 4.122, 16.078], [3.497, 0.574, 13.822], [10.23, 2.037, 23.332], [3.231, 5.849, 21.806], [8.482, 6.962, 21.521], [1.306, 9.823, 19.073], [-0.06, 7.263, 17.266], [8.48, 1.715, 21.519], [8.508, 4.995, 19.193], [10.194, 6.019, 15.684], [3.235, 9.734, 23.283], [10.234, 7.29, 23.336], [10.186, 0.518, 19.596], [6.376, 9.908, 16.574], [4.988, 9.683, 21.326], [4.981, 1.711, 21.522], [8.432, 1.616, 13.918], [8.484, 8.436, 22.909], [6.73, 5.847, 21.81], [7.517, 3.105, 15.859], [-0.174, 5.651, 19.762], [3.23, 0.598, 21.806], [6.721, 4.48, 23.286], [1.487, 9.683, 21.322], [10.121, 2.042, 16.148], [4.977, 3.186, 22.911], [4.214, 8.011, 18.919], [1.835, 3.156, 17.506], [4.947, 9.76, 19.277], [8.472, 4.435, 21.328], [6.735, 7.288, 23.337], [1.478, 4.433, 21.326], [5.245, 4.314, 19.149], [10.223, 4.48, 23.282], [3.226, 4.483, 23.283], [1.952, 0.171, 17.376], [2.773, 7.04, 15.786], [6.617, 9.959, 14.651], [5.479, 4.757, 12.902], [7.242, 0.219, 12.962], [6.197, 9.104, 12.214], [5.012, 5.546, 17.542], [10.103, 0.327, 14.89], [0.603, 8.217, 12.618], [2.113, 9.129, 15.839], [6.643, 6.779, 17.036], [5.363, 8.223, 16.24], [8.8, 5.969, 14.103], [0.068, 8.838, 15.959], [5.626, 8.026, 14.155], [9.977, 8.596, 18.825], [1.348, 4.389, 19.133], [3.814, 1.818, 15.358], [1.795, 8.172, 17.92], [5.261, 1.084, 12.592], [2.086, 4.615, 14.914]]}, "run_times": ["melt and quench of 2 cells with the learned potential PET-MAD, 64 runs (164 atoms): 2,557 to 7,213 s each on 4 vCPUs (AMD EPYC, Intel Xeon).", "r²SCAN relaxation, 128 runs (164 atoms): 101 to 719 s each on 16 vCPUs (AMD EPYC, Intel Xeon).", "HSE06 single point, 4 runs (164 atoms): 594 to 761 s each on 16 vCPUs (AMD EPYC, Intel Xeon)."]}